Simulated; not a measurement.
{"formula": "KMnOsO6", "space_group": "P312", "property": "relaxed structure and formation energy", "method": {"name": "r²SCAN", "program": "dft", "known_error": "On oxides and halides in our tests, it missed measured formation enthalpies by 0.07 eV per atom and volumes by 1% on average. Its competing phases and elements may have used any of our builds. Put on one zero, their energies agreed within 0.13 meV per atom in nine of ten, but about one magnetic run in fifty ended in another state."}, "notes": ["A learned potential took the relaxation's first steps, and DFT finished it. No distortion of lower symmetry was looked for, except any that an order of spins or orbitals brings, so the crystal may be unstable against one.", "The values with spin–orbit coupling rest on a further run, with no atom moved and the spins started along c. All the others leave it out.", "The hull is built from a list of measured and predicted phases of these elements, in the same method. Most of those were relaxed by a learned potential and then loosely by DFT, which in a few left the potential's cell as it was.", "In our tests the cohesive energies of 22 transition metals missed by 0.4 eV per atom on average, and a compound carries its elements' errors in proportion.", "Our list of phases has no other structure of this formula, so none was compared.", "Its gap is called direct or indirect in the zone of the magnetic cell, which is 4 times as large as the crystal's primitive cell and folds its bands.", "With spin–orbit coupling a gap in r²SCAN is usually too narrow, so it needn't be nearer the real one than the gap without.", "The magnetic orders were compared without spin–orbit coupling, which is strong on Os, and can change which is lowest.", "r²SCAN can choose the wrong magnetic order, or give one to a crystal that really has none."], "caution": "Some of these results are doubtful; see the notes after them.", "values": {"formation_energy_eV_per_atom": -1.54, "energy_above_hull_meV_per_atom": 70, "cohesive_energy_eV_per_atom": 4.79, "band_gap_eV": 0.6, "gap_is_direct": false, "least_direct_gap_eV": 0.63, "density_g_per_cm3": 4.83, "volume_Å3_per_atom": 14.53, "magnetic_order": "antiferromagnetic", "kind_of_order_is_decided_in_this_method": true, "net_moment_μB_per_formula_unit": 0.0, "formation_energy_with_spin_orbit_eV_per_atom": -1.542, "band_gap_with_spin_orbit_eV": 0.48, "dimensions_of_bonding": 3, "is_polar": false, "nearest_neighbours_Å": {"Mn–O": 1.88, "Os–O": 1.88, "K–O": 2.75}, "neighbours": {"K": "6 O at 2.75 Å [KO₆ octahedron, angles 78 to 102°]", "Mn": "6 O at 1.88 Å [MnO₆ octahedron, angles 78 to 101°]", "Os": "6 O at 1.88 Å [OsO₆ octahedron, angles 78 to 101°]", "O": "1 Os at 1.88 Å, 1 Mn at 1.88 Å (Os–O–Mn 102°) and 1 K at 2.75 Å"}, "shortest_distances_of_other_pairs_Å": {"Mn–Os": 2.92}, "lowest_mixture_of_other_formulas": [{"formula": "KOsO4", "space_group": "I4_1/a", "share_of_atoms": 0.583, "formation_energy_eV_per_atom": -1.404, "structure_is_by_analogy": true}, {"formula": "KMn8O16", "space_group": "P-1", "share_of_atoms": 0.347, "formation_energy_eV_per_atom": -2.074, "structure_is_from": "the Materials Project"}, {"formula": "OsO4", "space_group": "C2/c", "share_of_atoms": 0.069, "formation_energy_eV_per_atom": -1.023, "structure_is_from": "the Materials Project"}], "energy_above_that_mixture_meV_per_atom": 70}, "structure": {"cell": {"a": 5.065, "c": 5.887}, "sites": [["K", "1a", 0, 0, 0], ["Mn", "1d", "1/3", "2/3", 0.5], ["Os", "1f", "2/3", "1/3", 0.5], ["O", "6l", 0.3954, 0, 0.6794]], "relaxed_in": "r²SCAN", "before_relaxation": {"source": "a calculated one from the Alexandria database", "space_group": "P312", "cell": {"a": 5.172, "c": 5.977}, "sites": [["K", "1a", 0, 0, 0], ["Mn", "1d", "1/3", "2/3", 0.5], ["Os", "1f", "2/3", "1/3", 0.5], ["O", "6l", 0.3994, 0.0055, 0.681]]}}, "notes_on_the_results": {"notes": ["Through its 6 O, Mn shares edges with 3 Os. Through its 6 O, Os shares edges with 3 Mn. That count leaves out K.", "The formation energy is relative to bcc K, antiferromagnetic δ-Mn (lower in r²SCAN than its usual form), hcp Os and O₂ molecules.", "In its magnetic order, a distortion shifts atoms by up to 0.06 Å, which is averaged out in the structure that is given.", "Its band edges weren't searched for again with spin–orbit coupling, so its gap with that may be too wide.", "Without a U, the gap in r²SCAN of a compound with moments on an open d shell can be several times too narrow."]}, "run_times": {"relaxation_and_ground_state": ["The learned potential PET-OMat, first guess at the structure, which DFT may not use (9 atoms): 12 s on 4 vCPUs (AMD EPYC).", "r²SCAN single point, 16 runs: from 9 s (9 atoms, 5×5×5 k-mesh, light settings) to 40 s (9 atoms, 8×8×8 k-mesh, spin-polarised) on 4 vCPUs (Intel Xeon), summing to 4.9 min.", "r²SCAN single point, 11 runs (spin-polarised): from 5 s (18 atoms, 90 k-points, light settings) to 1.9 min (36 atoms, 128 k-points) on 16 vCPUs, summing to 4.3 min.", "r²SCAN relaxation, 3 runs (spin-polarised): from 20 s (9 atoms, 150 k-points, 7 steps) to 58 s (36 atoms, 45 k-points, 6 steps) on 16 vCPUs (Intel Xeon), summing to 98 s.", "r²SCAN single point with band energies, 3 runs (36 atoms, spin-polarised): from 58 s (30 k-points, bands at 11 k-points) to 4.3 min (128 k-points, bands at 107 k-points) on 16 vCPUs (Intel Xeon), summing to 8.0 min.", "r²SCAN+SOC single point with band energies (36 atoms, 30 k-points, bands at 11 k-points): 1.7 min on 16 vCPUs (Intel Xeon).", "Together these used 4.5 vCPU-hours."]}}